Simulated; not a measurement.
{"formula": "Pb6S5", "space_group": "C2/m", "property": "optical response and colour of a metal", "method": {"name": "r²SCAN+rVV10", "program": "dft", "known_error": "In our tests on 21 metals, its reflectance near 633 nm missed the measured one by 4 percentage points in the median, but by 19 to 28 in copper, TiN and AuAl₂, and in an earlier test by 38 in VN."}, "notes": ["The spectrum is that of independent particles, without local fields or spin–orbit coupling. The free electrons' damping isn't calculated, but taken as 0.1 eV. The transitions between bands are smeared by 0.1 eV, and their lifetimes, which would smooth peaks and dips, are left out.", "A reflectance is a flat surface's at normal incidence, and the colour is that of its mirror reflection in daylight. They and ε are means over polarisations. The film is free-standing and has that mean ε, and the sunlight is AM1.5G. The sphere is far smaller than the wavelength, and a value for a range is a mean over photon energy. The dip is the lowest clear local minimum from 390 to 750 nm, and its place is only rough."], "values": {"unscreened_plasma_energy_of_free_electrons_eV": null, "polarisation_of_plasmon_and_onset": "none, as they are those of the mean ε", "lowest_plasmon_eV": null, "interband_onset_eV": null, "reflectance_percent": {"450 nm": 46, "550 nm": 42, "633 nm": 35, "650 nm": 35}, "permittivity_at_633_nm": {"ε1": 11, "ε2": 7.4}, "dip_in_reflectance": {"wavelength_nm": 720, "reflectance_percent": 34}, "interband_ε2": {"0.5 eV": 26, "0.75 eV": 23, "1 eV": 27, "1.25 eV": 18, "1.5 eV": 12, "2 eV": 7.5, "3 eV": 20, "5 eV": 6.9}, "colour_CIELAB": {"L*": 70, "a*": -3, "b*": -6, "C*": 6}, "sunlight_absorbed_by_an_opaque_piece_percent": 56, "daylight_through_a_10_nm_film_percent": 33, "width_of_hyperbolic_range_eV": 0.0, "absorption_of_a_small_sphere_in_water_um2_per_um3": {"400 to 700 nm": 8.1, "700 to 1350 nm": 6.4}, "mean_interband_ε2_from_800_to_2500_nm": 22}, "structure": {"cell": {"a": 7.131, "b": 12.358, "c": 7.203, "beta": 109.28}, "sites": [["Pb", "4i", 0.2595, 0, 0.748], ["Pb", "8j", 0.2384, 0.3404, 0.7402], ["S", "2a", 0, 0, 0], ["S", "4g", 0, 0.3262, 0], ["S", "4h", 0, 0.1658, 0.5]], "relaxed_in": "r²SCAN+rVV10", "starting_structure": "a calculated one from the Alexandria database"}, "ground_state": {"method": "r²SCAN+rVV10", "program": "dft", "energy_above_hull_meV_per_atom": 100, "magnetic_order": "none"}, "notes_on_the_results": {"notes": ["In this method it is a semimetal, whose few free carriers depend on how the Fermi level is smeared. Their plasma energy comes out about 0.9 eV (1.1 at 4° from a, 0.9 nearly perpendicular to the ab plane and 0.8 along b), which is too rough to count as a value, and the plasmon gets none either.", "Up to 8 eV, the mean ε₂ of the transitions between bands has local peaks of 27 at 0.9 eV and 20 at 3.1 eV. It is already over 1 at 0.3 eV, the lowest energy that is looked at, so no onset is given.", "Between 0.5 and 5 eV, a small sphere of it in water absorbs with its most prominent peak at 1.56 eV, where its cross-section for each volume is 8.9 μm² per μm³ and ε is 3.8 + 6.8i for the polarisation that absorbs most. By 5 eV that cross-section has risen further, to 73. The sphere's plasmon needs ε₁ near −3.5 and a small ε₂.", "From 3.40 eV to 3.76 eV, ε₁ is negative for one polarisation and positive for another, and that is the widest of several such stretches. But to count as hyperbolic it has to be larger in size than ε₂ in both, and no such range is 0.05 eV wide. Within that stretch it comes nearest at 3.61 eV, where ε is −2.0 + 18i at 31° from c and 2.0 + 18i at 50° from a.", "The remaining notes are on the crystal's structure and ground state.", "Spin–orbit coupling takes the ground state's density of states at the Fermi level from 0.05 to 0.11 per eV per atom."]}, "run_times": {"this_property": ["r²SCAN+rVV10 single point with independent-particle optics (11 atoms, 6×6×6 k-mesh, 82 empty bands): 13 min on 16 vCPUs (AMD EPYC)."]}}